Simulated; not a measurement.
{"formula": "Ca2MgO3", "space_group": "P-3m1", "property": "relaxed structure and formation energy", "method": {"name": "r²SCAN", "program": "dft", "known_error": "On oxides and halides in our tests, it missed measured formation enthalpies by 0.07 eV per atom and volumes by 1% on average. Its competing phases and elements may have used any of our builds. Put on one zero, their energies agreed within 0.13 meV per atom in nine of ten, but about one magnetic run in fifty ended in another state."}, "notes": ["A learned potential took the relaxation's first steps, and DFT finished it. No distortion of lower symmetry was looked for, except any that an order of spins or orbitals brings, so the crystal may be unstable against one.", "The hull is built from a list of measured and predicted phases of these elements, in the same method. Most of those were relaxed by a learned potential and then loosely by DFT, which in a few left the potential's cell as it was.", "A label such as O1 counts that element's sites, in the structure's order.", "The formation energy is relative to fcc Ca, hcp Mg and O₂ molecules.", "Our list of phases has no other structure of this formula, so none was compared.", "The gap in r²SCAN is typically 20 to 30% too narrow, by our tests."], "structure": {"cell": {"a": 3.257, "c": 7.999}, "sites": [["Ca", "2d", "1/3", "2/3", 0.323], ["Mg", "1a", 0, 0, 0], ["O", "1b", 0, 0, 0.5], ["O", "2d", "1/3", "2/3", 0.8536]], "relaxed_in": "r²SCAN", "before_relaxation": {"source": "a calculated one from the Open Quantum Materials Database", "space_group": "P-3m1", "cell": {"a": 3.246, "c": 7.965}, "sites": [["Ca", "2d", "1/3", "2/3", 0.3226], ["Mg", "1a", 0, 0, 0], ["O", "1b", 0, 0, 0.5], ["O", "2d", "1/3", "2/3", 0.8545]]}}, "values": {"formation_energy_eV_per_atom": -3.056, "energy_above_hull_meV_per_atom": 80, "cohesive_energy_eV_per_atom": 5.46, "band_gap_eV": 4.6, "gap_is_direct": false, "least_direct_gap_eV": 5.18, "density_g_per_cm3": 3.45, "volume_Å3_per_atom": 12.25, "magnetic_order": "none", "dimensions_of_bonding": 3, "is_polar": false, "nearest_neighbours_Å": {"Mg–O": 2.22, "Ca–O": 2.35}, "neighbours": {"Ca": "6 O at 2.35 Å [CaO₆ octahedron]", "Mg": "6 O at 2.22 Å [MgO₆ octahedron, angles 85 to 95°]", "O1": "6 Ca at 2.35 Å", "O2": "3 Mg at 2.22 Å and 3 Ca at 2.35 Å"}, "shortest_distances_of_other_pairs_Å": {"Ca–Mg": 3.2, "Ca–Ca": 3.26, "Mg–Mg": 3.26}, "lowest_mixture_of_other_formulas": [{"formula": "CaO", "space_group": "Fm-3m", "share_of_atoms": 0.667, "formation_energy_eV_per_atom": -3.219, "structure_is_from": "the Materials Project"}, {"formula": "MgO", "space_group": "Fm-3m", "share_of_atoms": 0.333, "formation_energy_eV_per_atom": -2.973, "structure_is_from": "the Materials Project"}], "energy_above_that_mixture_meV_per_atom": 80}, "notes_on_the_results": {"notes": ["Through its 6 O, Ca shares edges with 9 Ca and 3 Mg, and corners with 3 Ca (Ca–O–Ca 180°) and 3 Mg. Through its 6 O, Mg shares edges with 6 Ca and 6 Mg, and corners with 6 Ca.", "No moments survive from a start with parallel spins.", "The band gap is indirect, from Γ to M. The least direct gap lies at Γ."]}, "run_times": {"relaxation_and_ground_state": ["The learned potential PET-MAD, first guess at the structure, which DFT may not use (6 atoms): 12 s on 4 vCPUs (AMD EPYC).", "r²SCAN single point, 2 runs (6 atoms): 3 s (144 k-points, spin-polarised) and 4 s (576 k-points) on 4 vCPUs.", "r²SCAN relaxation (6 atoms, 144 k-points, 4 steps): 3 s on 4 vCPUs (Intel Xeon 6975P-C).", "r²SCAN single point with band energies, 3 runs (6 atoms, 144 k-points): from 3 s (bands at 28 k-points) to 5 s (bands at 110 k-points) on 4 vCPUs (Intel Xeon 6975P-C), summing to 11 s.", "Together these used 2.2 vCPU-minutes."]}}